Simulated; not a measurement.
{"formula": "Cs2Y2US6", "space_group": "C2/m", "property": "magnetic ground state among collinear orders", "method": {"name": "r²SCAN+rVV10", "program": "dft", "known_error": "On compounds of Ce, Yb and the actinides in our tests, it told rightly whether a magnet has a net moment or is an antiferromagnet in 29 of 41, and gave moments to 30 of 43 that have no magnetic order. Its competing phases and elements may have used any of our builds. Put on one zero, their energies agreed within 0.13 meV per atom in nine of ten, but about one magnetic run in fifty ended in another state."}, "notes": ["The moments are spins alone, and a site's is that within a sphere whose radius is about 0.4 of its atom's shortest bond.", "The values with spin–orbit coupling rest on a further run, with no atom moved and the spins started along c. All the others leave it out. A small change in an actinide's spin doesn't show that the coupling matters little.", "A partly filled 5f shell has several states in r²SCAN, and a calculation can end in one that is up to 0.1 eV per atom above the lowest, with another gap and another ranking of the magnetic orders.", "The moments on uranium are the spins alone, without the orbital moment, which opposes the spin and is usually as large or larger. The real moments on uranium, and their order, may be quite different, or they may vanish.", "The fillings of the 5f orbitals in these states weren't compared, so some of the difference between them may not be a coupling of the spins.", "r²SCAN puts the filled 5f levels of uranium too high and the empty ones too low, so the real gap may be much wider than r²SCAN's.", "With spin–orbit coupling a gap in r²SCAN+rVV10 is usually too narrow, so it needn't be nearer the real one than the gap without."], "caution": "Some of these results are doubtful; see the notes after them.", "values": {"magnetic_order": "antiferromagnetic", "kind_of_order_is_decided_in_this_method": true, "net_moment_μB_per_formula_unit": 0.0, "site_moments_μB": {"U": [1.91, -1.91]}, "with_spin_orbit": {"sizes_of_spin_moments_μB": {"U": 1.77}}, "without_it_on_the_same_k_points": {"sizes_of_spin_moments_μB": {"U": 1.91}}, "list_of_orders": [{"order": "the ground state's order (spins opposed in 2/3 of the U–U pairs at 6.95 Å and none at 8.51 Å)", "energy_meV_per_magnetic_atom": -53}, {"order": "spins opposed in 2/3 of the U–U pairs at 6.95 Å and all at 8.51 Å", "energy_meV_per_magnetic_atom": -53}, {"order": "parallel spins", "energy_meV_per_magnetic_atom": 0}, {"order": "spins opposed in none of the U–U pairs at 6.95 Å and all at 8.51 Å", "energy_meV_per_magnetic_atom": 0.0}]}, "structure": {"cell": {"a": 6.96, "b": 12.091, "c": 8.495, "beta": 106.2}, "sites": [["Cs", "4g", 0, 0.1682, 0], ["Y", "4h", 0, 0.3333, 0.5], ["U", "2c", 0, 0, 0.5], ["S", "4i", 0.2686, 0, 0.3216], ["S", "8j", 0.225, 0.1657, 0.6787]], "relaxed_in": "r²SCAN+rVV10", "starting_structure": "a calculated one from the Alexandria database"}, "ground_state": {"method": "r²SCAN+rVV10", "program": "dft", "energy_above_hull_meV_per_atom": 0}, "notes_on_the_results": {"notes": ["By their coarse meshes of k-points, the list's energies can be several meV off.", "Spins are opposed in all of the U–U pairs at 6.96 Å and in half at 6.98 Å. The spins form alternating (110) layers, 5.8 Å apart. With its spins parallel, the net moment is 2.00 μB per formula unit, which counts the spin outside the spheres too.", "This is the lowest state found from seven collinear starts. The list's distances and energies, per U, are from rougher runs with fewer k-points, on the structure relaxed from parallel spins. With the two compared states relaxed and with the full k-points, this state lies 57 meV per U below parallel spins. The list leaves out further states, from 0.0 up.", "In its magnetic order, a distortion strains the crystal by up to 0.3%, which is averaged out in the structure that is given."]}}